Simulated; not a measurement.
{"formula": "LuSBr", "space_group": "Pmmn", "property": "Bader charges", "method": {"name": "r²SCAN+rVV10, with Bader's analysis of the density", "program": "our DFT code", "known_error": "In our tests on over 100 crystals, our DFT code's and VASP's mean charges of an element differed by 0.01 e in the median, and by about 0.3 e at most, in perchlorates, where our DFT code's match a calculation with all the electrons."}, "notes": ["A Bader charge is not an oxidation state: in a salt it's usually smaller, and in an alloy it also counts how the atoms share the space.", "Our own script averages the atoms' charges, and gives any maximum of the density on a bond between two like atoms of a non-metal or metalloid to those atoms.", "The remaining notes are on the crystal's structure and ground state.", "The gap in r²SCAN+rVV10 is typically 20 to 30% too narrow, by our tests."], "caution": "The crystal's structure or ground state is in some doubt; see the notes after the results.", "values": {"mean_charges_e": {"Lu": 2.01, "S": -1.33, "Br": -0.69}, "mean_basin_volumes_Å3": {"Lu": 13.8, "S": 30.3, "Br": 38.3}}, "structure": {"origin_choice": 2, "cell": {"a": 3.928, "b": 5.26, "c": 7.991}, "sites": [["Lu", "2a", 0.25, 0.25, 0.1355], ["S", "2b", 0.25, 0.75, 0.0922], ["Br", "2b", 0.25, 0.75, 0.6246]], "relaxed_in": "r²SCAN+rVV10", "starting_structure": "a calculated one from the Materials Project"}, "ground_state": {"method": "r²SCAN+rVV10", "program": "our DFT code", "energy_above_hull_meV_per_atom": 0, "magnetic_order": "none"}, "notes_on_the_results": {"notes": ["The remaining notes are on the crystal's structure and ground state.", "Learned potentials relaxed some other structures of this formula and put them higher, and DFT didn't calculate them, so one may still be lower."]}, "run_times": {"this_property": ["Our DFT code, r²SCAN+rVV10 single point with Bader charges (6 atoms, 240 k-points): 14 s on 4 vCPUs (AMD EPYC)."]}}